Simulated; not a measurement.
{"formula": "FeIn3Ti2O10", "space_group": "P2_1", "property": "Bader charges", "method": {"name": "r²SCAN+U (U = 2.5 eV on Fe and 1.4 eV on Ti), with Bader's analysis of the density", "program": "our DFT code", "known_error": "In our tests on over 100 crystals, our DFT code's and VASP's mean charges of an element differed by 0.01 e in the median, and by about 0.3 e at most, in perchlorates, where our DFT code's match a calculation with all the electrons."}, "notes": ["Sites are numbered by element in the order of the structure's list, and are given only where an element's atoms differ by 0.05 e or more.", "A Bader charge is not an oxidation state: in a salt it's usually smaller, and in an alloy it also counts how the atoms share the space.", "Our own script averages the atoms' charges, and gives any maximum of the density on a bond between two like atoms of a non-metal or metalloid to those atoms.", "The remaining notes are on the crystal's structure and ground state.", "In our tests on oxides, the gap in r²SCAN with a U missed measured ones by 0.5 eV on average, and was about as often too wide as too narrow.", "r²SCAN+U can choose the wrong magnetic order, or give one to a crystal that really has none."], "structure": {"cell": {"a": 5.925, "b": 10.119, "c": 6.411, "beta": 107.94}, "sites": [["Fe", "2a", 0.1901, 0, 0.493], ["In", "2a", 0.2289, 0.823, 0.9968], ["In", "2a", 0.2489, 0.153, 0.0027], ["In", "2a", 0.2712, 0.4882, 0.005], ["Ti", "2a", 0.2572, 0.6575, 0.5006], ["Ti", "2a", 0.303, 0.3101, 0.5093], ["O", "2a", 0.0531, 0.1985, 0.5031], ["O", "2a", 0.1061, 0.9881, 0.1641], ["O", "2a", 0.1411, 0.6559, 0.1689], ["O", "2a", 0.1431, 0.4727, 0.5005], ["O", "2a", 0.168, 0.32, 0.1714], ["O", "2a", 0.3359, 0.9888, 0.8323], ["O", "2a", 0.3601, 0.6562, 0.8321], ["O", "2a", 0.374, 0.8381, 0.4965], ["O", "2a", 0.3886, 0.3202, 0.8311], ["O", "2a", 0.4372, 0.1208, 0.494]], "relaxed_in": "r²SCAN+U (U = 2.5 eV on Fe and 1.4 eV on Ti)", "starting_structure": "a calculated one from the Materials Project"}, "values": {"mean_charges_e": {"Fe": 1.96, "In": 1.96, "Ti": 2.4, "O": -1.27}, "charges_of_unlike_sites_e": {"O1": -1.23, "O2": -1.28, "O3": -1.28, "O4": -1.26, "O5": -1.28, "O6": -1.27, "O7": -1.28, "O8": -1.25, "O9": -1.28, "O10": -1.23}, "mean_basin_volumes_Å3": {"Fe": 7.7, "In": 12.0, "Ti": 6.8, "O": 12.5}}, "ground_state": {"method": "r²SCAN+U", "program": "our DFT code", "energy_above_hull_meV_per_atom": 11, "magnetic_order": "antiferromagnetic"}, "run_times": {"this_property": ["Our DFT code, r²SCAN+U single point with Bader charges (64 atoms, 60 k-points, spin-polarised): 7.0 min on 16 vCPUs (AMD EPYC)."]}}